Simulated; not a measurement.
{"formula": "CrFeRuGe", "space_group": "F-43m", "property": "Mössbauer parameters", "of": {"nucleus": "99Ru"}, "method": {"name": "r²SCAN", "program": "dft", "known_error": "In our tests its isomer shifts missed 11 measured ones by 0.06 mm/s on average, of a range of 1.9."}, "notes": ["The parameters are for atoms at rest. Velocities are for the γ ray of 89.4 keV. The coupling is eQVzz, for the excited level's tabulated quadrupole moment Q of +231 mb (Stone, IAEA, INDC(NDS)-0833, 2021).", "The hyperfine field rests on the calculated magnetic order, leaves out its orbital and dipolar parts, which can be as large, and isn't given as a value. In our tests on two oxides, with parallel spins, it was 0.9 and 2.9 times the measured one.", "The isomer shift is against Ru metal, from the density at the nucleus by a straight line that is fitted to the measured shifts of 11 sites. Four of those are complex ions, which we calculated in salts of our own choice. We haven't compared this nucleus's calculated couplings with measured ones.", "The gradients are those of the magnetic state, whose order, uneven filling of the orbitals or slight distortion can give a site a gradient or an asymmetry that the structure's symmetry forbids.", "The remaining notes are on the crystal's structure and ground state.", "r²SCAN puts the magnetic metals Cr, Fe and Co too low in energy beside many of their compounds, so one that has been made can seem unstable, most of all where that element is among its competing phases.", "r²SCAN can give a metal moments that are too large, or that the real one lacks, and can choose the wrong order."], "caution": "The crystal's structure or ground state is in some doubt; see the notes after the results.", "values": {"sites": {"Ru": {"isomer_shift_mm_per_s": -0.28, "quadrupole_coupling_mm_per_s": -0.07, "Vzz_1e21_V_per_m2": -0.87, "asymmetry": 0, "Vzz_axis": "along ⟨111⟩ (along its bonds to Cr and Ge)", "contact_hyperfine_field_T": null}}}, "structure": {"cell": {"a": 5.842}, "sites": [["Cr", "4a", 0, 0, 0], ["Fe", "4c", 0.25, 0.25, 0.25], ["Ru", "4d", 0.75, 0.75, 0.75], ["Ge", "4b", 0.5, 0.5, 0.5]], "relaxed_in": "r²SCAN", "starting_structure": "a calculated one from the Open Quantum Materials Database"}, "ground_state": {"method": "r²SCAN", "program": "dft", "energy_above_hull_meV_per_atom": 153, "magnetic_order": "antiferromagnetic"}, "notes_on_the_results": {"notes": ["At Ru the calculation gives a contact hyperfine field of size 1.0 T.", "By Löwdin's projections, Ru's d orbitals hold 7.51 electrons, and dxy + dx²−y² − (dxz + dyz)/2 − dz² is −0.02, with z along the axis of Vzz. These counts move charge from anions to cations, so they compare only between sites with like neighbours, and to about 0.03 electron. A positive imbalance makes Vzz more positive, but uneven p orbitals, which aren't counted, often outweigh it.", "The structure's symmetry would allow no gradient at Ru, but the magnetic order, or a distortion too slight to be shown, breaks that symmetry.", "The remaining notes are on the crystal's structure and ground state.", "In its magnetic order, a distortion shifts atoms by up to 0.02 Å, which is averaged out in the structure that is given."]}, "run_times": {"this_property": ["r²SCAN single point with electric field gradients, 2 runs (8 atoms, spin-polarised): 50 s (2,048 k-points) and 62 s (4,000 k-points) on 16 vCPUs (AMD EPYC).", "r²SCAN single point (8 atoms, 864 k-points, spin-polarised): 72 s on 4 vCPUs (AMD EPYC).", "Together these used 35 vCPU-minutes."]}}